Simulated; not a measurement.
{"material": "amorphous Al₇₄Si₁₈Y₈ oxide", "nominal_atomic_percent": {"Al": 28.57, "O": 61.39, "Si": 6.95, "Y": 3.09}, "how_its_cells_were_made": "The learned potential PET-MAD-S 1.6 cooled 6 melts of about 101 atoms (starting temperature 3100 to 3700 K) at 69 to 81 K/ps, with its pressure corrected to DFT's, to 45% of their starting temperature, and then to 300 K in a few ps. VASP, in r²SCAN+rVV10 without spin, then relaxed each glass's atoms and volume at 0 K. Springs kept the hot anions from pairing. So fast a quench leaves more disorder than a real glass has, and the composition may really crystallise or unmix.", "cell": "Number 4 of 6. One cell's values scatter about the glass's.", "atoms_in_the_cell": {"Al": 29, "O": 62, "Si": 7, "Y": 3}, "structure": {"method": "A learned potential's quench, last relaxed in r²SCAN+rVV10 by our DFT code.", "cubic_cell_side_angstrom": 10.66, "positions_angstrom": {"Al": [[2.43, 9.54, 6.71], [0.64, 2.88, 9.27], [1.93, 4.46, 0.92], [0.15, 6.22, 5.04], [3.83, 6.84, 7.61], [8.01, 5.37, 5.3], [1.56, 0.03, 8.9], [3.22, 1.53, 0.02], [0.79, 0.14, 1.34], [7.23, 7.46, 3.58], [5.87, 5.57, 2.81], [0.77, 5.75, 8.9], [5.85, 4.58, 7.25], [4.8, 9.97, 8.63], [2.97, 1.84, 5.2], [3.55, 9.38, 1.45], [9.04, 2.47, 5.07], [8.4, 3.02, 10.38], [4.44, 3.76, 1.94], [5.43, 5.42, 10.03], [9.78, 10.49, 6.92], [6.4, 9.91, 2.83], [4.99, 0.19, 5.56], [6.6, 8.07, 8.76], [5.99, 3.03, 4.73], [8.91, 4.55, 7.62], [8.49, 6.3, 10.0], [6.19, 0.22, 0.22], [9.39, 0.39, 10.11]], "O": [[7.86, 8.81, 2.62], [7.03, 0.61, 1.92], [7.51, 2.13, 4.11], [4.71, 0.85, 10.06], [5.02, 8.2, 8.0], [0.5, 10.39, 10.22], [2.06, 2.26, 3.82], [4.6, 5.69, 6.49], [2.64, 0.2, 1.07], [6.27, 3.05, 6.46], [6.66, 4.65, 4.28], [1.43, 7.17, 9.65], [8.99, 10.65, 8.46], [1.38, 5.0, 5.34], [9.43, 5.71, 4.14], [9.37, 9.22, 5.84], [9.95, 2.13, 10.06], [0.63, 1.83, 1.61], [2.61, 2.95, 6.5], [5.52, 0.21, 7.24], [3.19, 3.13, 0.89], [0.37, 3.68, 7.67], [3.16, 0.06, 5.62], [10.45, 7.88, 2.14], [2.0, 1.73, 9.36], [1.04, 4.38, 10.09], [8.21, 3.33, 8.63], [3.94, 6.28, 9.41], [5.43, 4.97, 1.09], [2.69, 6.0, 1.01], [5.24, 9.78, 1.55], [7.42, 5.43, 7.03], [1.15, 7.46, 4.3], [9.67, 5.78, 8.75], [6.74, 6.58, 9.7], [7.51, 6.17, 2.42], [5.46, 7.18, 3.54], [5.51, 4.15, 8.89], [4.7, 1.82, 4.84], [3.49, 8.44, 0.02], [0.92, 4.25, 2.32], [2.7, 8.36, 2.64], [9.0, 3.97, 5.93], [7.53, 1.31, 10.19], [10.07, 2.79, 3.73], [9.38, 10.22, 1.09], [9.04, 1.27, 6.26], [5.67, 2.7, 2.57], [8.79, 7.77, 0.21], [0.78, 10.03, 2.94], [0.87, 10.34, 7.26], [9.94, 6.74, 6.45], [8.02, 8.06, 7.8], [2.11, 5.48, 7.72], [2.9, 7.88, 6.42], [7.71, 7.25, 5.23], [5.93, 9.94, 4.45], [8.19, 2.91, 1.59], [4.21, 4.81, 3.32], [8.64, 4.78, 0.18], [3.05, 9.97, 8.36], [6.32, 9.6, 9.64]], "Si": [[7.17, 2.1, 2.5], [1.09, 8.46, 3.02], [9.14, 8.66, 1.48], [2.84, 7.02, 10.42], [8.75, 7.86, 6.4], [0.81, 2.7, 2.94], [1.68, 4.22, 6.74]], "Y": [[3.49, 6.61, 4.51], [7.29, 1.5, 7.85], [9.26, 4.78, 2.25]]}}, "density": {"method": "The volume that VASP's r²SCAN+rVV10 gave after the learned potential's quench.", "known_error": "It was 4% from the measured density (root mean square) in 45 oxide glasses and dense films.", "g_per_cm3": 3.07}, "thermal_conductivity": {"method": "Calculated by the harmonic theory of Allen and Feldman, in r²SCAN+rVV10 without spin, by our plane-wave PAW DFT code. That relaxed the cell's atoms again at its volume, to 0.003 eV/Å, and found its force constants by perturbation theory, at 500 eV and Γ. They were interpolated to 4×4×4 wavevectors, with the long-ranged forces of the Born charges. A mode's diffusivity sums its couplings to the others by the heat flux, and we gave that sum's delta function a Gaussian's standard deviation of 1.5 meV, which is four spacings of the lower half of the modes. The modes have Bose–Einstein statistics, and the structure is frozen at every temperature. Anharmonicity, the long free paths of sound waves, any electrons' heat and a film's interfaces are left out.", "known_error": "It usually reads low, and it failed its check on films. For about 55 bulk oxide glasses at room temperature, it gave a median 0.8 of the measured value, and 0.65 to 1.1 for eight in ten. About a quarter of those were measured as diffusivities, which we multiplied by our own heat capacities. For 19 oxide and nitride films the median was 0.8 too, but that range was 0.5 to 1.6, and it predicted the changes between one laboratory's films no better than assuming none. In–Zn and In–Ga–Zn oxides read 0.45 to 0.75, and no oxide of Hf or Zr could be checked. Other temperatures are nearly unchecked, and the cold values can be much lower still, as Si₃N₄'s was at 100 K.", "at_300_k_w_per_m_k": 1.16, "along_x_y_and_z_at_300_k_w_per_m_k": [1.18, 1.1, 1.2], "by_temperature_w_per_m_k": {"100 K": 0.494, "150 K": 0.741, "200 K": 0.925, "250 K": 1.06, "300 K": 1.16, "400 K": 1.28, "500 K": 1.36, "600 K": 1.41}}, "dielectric_response": {"method": "Perturbation theory in r²SCAN+rVV10 by our DFT code, on a shifted 2×2×2 mesh, with the ions' part from the harmonic modes at Γ. One soft mode can dominate that part in a cell.", "known_error": "These weren't themselves checked against measurements. In 356 oxide cells both constants were a median 2% above those of a method in VASP, whose static constant erred by about 25% against measured oxides. That one was 1.6 to 1.8 times too high for five of nine films with much La or Zr, and only 0.4 to 0.6 of the four highest measured constants, those of Nb₂O₅, SrTa₂O₆, LaLuO₃ and a bismuth borate.", "electronic_dielectric_constant": 2.71, "static_dielectric_constant": 8.04, "mean_born_charges_e": {"Al": 2.71, "O": -1.8, "Si": 3.12, "Y": 3.63}}, "run_times": ["r²SCAN+rVV10 relaxation, perturbation theory with a field and Allen–Feldman sums in our DFT code (101 atoms): 442 s on 16 vCPUs (AMD EPYC)."]}